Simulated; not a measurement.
{"formula": "Rb2AgPu3O12", "space_group": "R-3m", "property": "Bader charges", "method": {"name": "r²SCAN+U (U = 1 eV on Pu), with Bader's analysis of the density", "program": "our DFT code", "known_error": "In our tests on over 100 crystals, our DFT code's and VASP's mean charges of an element differed by 0.01 e in the median, and by about 0.3 e at most, in perchlorates, where our DFT code's match a calculation with all the electrons."}, "notes": ["Sites are numbered by element in the order of the structure's list, and are given only where an element's atoms differ by 0.05 e or more.", "A Bader charge is not an oxidation state: in a salt it's usually smaller, and in an alloy it also counts how the atoms share the space.", "Our own script averages the atoms' charges, and gives any maximum of the density on a bond between two like atoms of a non-metal or metalloid to those atoms.", "The values leave out spin–orbit coupling.", "The remaining notes are on the crystal's structure and ground state.", "With spin–orbit coupling a gap in r²SCAN+U is usually too narrow, so it needn't be nearer the real one than the gap without.", "r²SCAN+U can choose the wrong magnetic order, or give one to a crystal that really has none."], "caution": "The crystal's structure or ground state is in some doubt; see the notes after the results.", "values": {"mean_charges_e": {"Rb": 0.93, "Ag": 0.83, "Pu": 2.79, "O": -0.92}, "charges_of_unlike_sites_e": {"O1": -1.0, "O2": -0.84}, "mean_basin_volumes_Å3": {"Rb": 29.9, "Ag": 17.5, "Pu": 13.1, "O": 15.9}}, "structure": {"cell": {"a": 7.987, "c": 16.934}, "sites": [["Rb", "6c", 0, 0, 0.3857], ["Ag", "3a", 0, 0, 0], ["Pu", "9d", 0.5, 0, 0.5], ["O", "18h", 0.1284, 0.8716, 0.1719], ["O", "18h", 0.1598, 0.8402, 0.9401]], "relaxed_in": "r²SCAN+U (U = 1 eV on Pu)", "starting_structure": "a calculated one from the Alexandria database"}, "ground_state": {"method": "r²SCAN+U", "program": "our DFT code", "energy_above_hull_meV_per_atom": 101, "magnetic_order": "ferrimagnetic", "kind_of_order_is_decided_in_this_method": false}, "notes_on_the_results": {"notes": ["The remaining notes are on the crystal's structure and ground state.", "The ground state's moments on plutonium are the spins alone, without the orbital moments that spin–orbit coupling brings. The real moments on plutonium, and their order, may be quite different, or they may vanish.", "The magnetic order is undecided, since the lowest states are too close to rank with confidence."]}, "run_times": {"this_property": ["Our DFT code, r²SCAN+U single point with Bader charges (18 atoms, 196 k-points, spin-polarised): 86 s on 16 vCPUs (Intel Xeon)."]}}